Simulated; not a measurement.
{"material": "amorphous BTbO₃ on GaAs", "family": "amorphous insulators on silicon, germanium and other cubic channels", "design": {"channel": "GaAs", "host": "B", "guest": "Tb", "share": 0.5, "nitrogen": 0}, "what": "one cell of amorphous BTbO₃", "formula": "Tb22B22O66", "method": "Quenched from the melt with the learned potential PET-MAD, which also gave the vibrations, and relaxed with its cell in r²SCAN (our DFT code). The gap with vibrations is from one snapshot, so its difference from the gap at rest is noisy. A gap is at Γ. It passes over one filled level for every 20 anions, and up to as many empty ones that are spread over fewer than ten atoms. The optical permittivity is from r²SCAN in VASP.", "check_against_measurements": {"summary": "This method failed its check, against internal photoemission from one group on 12 channels and photoemission from seven groups on silicon. Between channels, a change in the insulator's conduction edge over the channel's valence edge was 0.68 eV off (root mean square), where 0.5 was allowed and predicting no change gives 0.70. A change of insulator was 0.69 eV off for electrons, against 0.64, and 0.87 for holes, against 0.92. Without silica, both were about twice as far off as predicting no change. Against internal photoemission, the conduction edges of insulators other than silica lay 0.5 eV too low on silicon, on average, and 0.5 eV too high on germanium. Barriers for holes were 0.7 eV too high on average, and Al₂O₃'s and HfO₂'s on silicon 0.9 to 2.3 eV too high. Nine of the alloy channels weren't compared, SiGe among them. The channel's gap, which the barrier for electrons subtracts, is unchecked, as are the density, the permittivity and the bonds.", "properties": {}}, "known_limit": "Where our DFT code holds a lanthanide's 4f shell in the core, it uses pslibrary's PAW files with an added f projector. That projector was set by agreement with VASP, so a repeat in VASP isn't wholly independent.", "caveats": ["The learned potential treated Tb as Y. DFT has Tb with its 4f shell in the core, so the edges leave out any 4f levels.", "By our own rule, a cell is partly crystallised if its cations' strongest Bragg peak is over half a perfect crystal's. Glassy ones have 0.15 to 0.4 of it, and some lie between.", "The hybrid's gaps of these glasses can miss those of real films by about 2 eV either way. Silica's is 9.9 eV against a measured 8.9 (Afanas'ev and Stesmans, 2000)."], "quench_ps": 15.3, "partly_crystallised": false, "density_g_cm3": 5.561, "optical_permittivity_zz": 3.061, "gap_ev": {"r2scan": 5.007, "hse06": 6.077, "dielectric_dependent_pbe0": 7.543, "dielectric_dependent_pbe0_with_vibrations": 7.41}, "cations": {"B": {"anions_around": 2.909, "median_bond_angstrom": 1.366}, "Tb": {"anions_around": 7.045, "median_bond_angstrom": 2.335}}, "largest_force_left_ev_angstrom": 0.037, "structure_from_learned_potential": {"lattice_angstrom": [[11.294, 0.0, 0.0], [0.0, 11.294, 0.0], [0.0, 0.0, 11.294]], "sites_fractional": [["B", 0.4266, 0.34, 0.1202], ["O", 0.4776, 0.67, 0.4803], ["O", 0.4193, 0.9605, 0.6545], ["Tb", 0.1286, 0.3851, 0.9009], ["O", 0.3936, 0.6733, 0.0542], ["Tb", 0.9322, 0.1141, 0.9563], ["O", 0.1362, 0.9683, 0.496], ["O", 0.2442, 0.2232, 0.6165], ["Tb", 0.8627, 0.0706, 0.2921], ["O", 0.855, 0.1575, 0.4731], ["O", 0.4591, 0.813, 0.3105], ["O", 0.0994, 0.6411, 0.6904], ["O", 0.5312, 0.387, 0.0853], ["Tb", 0.8477, 0.357, 0.425], ["O", 0.8077, 0.6088, 0.6472], ["B", 0.5906, 0.4107, 0.4207], ["Tb", 0.7144, 0.2993, 0.0934], ["Tb", 0.4575, 0.1509, 0.922], ["Tb", 0.1505, 0.3525, 0.2972], ["O", 0.608, 0.6993, 0.9551], ["Tb", 0.5228, 0.7968, 0.1186], ["O", 0.5176, 0.1363, 0.3278], ["O", 0.1541, 0.7029, 0.9258], ["Tb", 0.5983, 0.5964, 0.6203], ["O", 0.4121, 0.3419, 0.6489], ["B", 0.1653, 0.6226, 0.371], ["O", 0.9111, 0.5356, 0.478], ["B", 0.9781, 0.3635, 0.1228], ["O", 0.4612, 0.5784, 0.7577], ["Tb", 0.2532, 0.8778, 0.9728], ["O", 0.3964, 0.9499, 0.0861], ["O", 0.7435, 0.4606, 0.2187], ["Tb", 0.3586, 0.0814, 0.2169], ["B", 0.5128, 0.0241, 0.7045], ["Tb", 0.6911, 0.8674, 0.8545], ["O", 0.6207, 0.7792, 0.6892], ["B", 0.2862, 0.3257, 0.6631], ["B", 0.7104, 0.6333, 0.9382], ["O", 0.5037, 0.4481, 0.3439], ["O", 0.1068, 0.1974, 0.8869], ["O", 0.5976, 0.1381, 0.0533], ["O", 0.9069, 0.3211, 0.0334], ["B", 0.8642, 0.6251, 0.5422], ["O", 0.9948, 0.8536, 0.7137], ["O", 0.2852, 0.0768, 0.8866], ["Tb", 0.0462, 0.4676, 0.6109], ["B", 0.1822, 0.8227, 0.2607], ["O", 0.5966, 0.2867, 0.4451], ["O", 0.1592, 0.7488, 0.3564], ["O", 0.9551, 0.3398, 0.2401], ["B", 0.398, 0.3954, 0.3178], ["B", 0.6784, 0.0488, 0.0651], ["O", 0.6728, 0.4803, 0.4646], ["B", 0.6852, 0.8476, 0.6128], ["O", 0.3547, 0.4077, 0.2007], ["O", 0.1533, 0.59, 0.4834], ["B", 0.5065, 0.362, 0.733], ["O", 0.557, 0.1173, 0.6396], ["O", 0.4853, 0.3286, 0.8469], ["O", 0.3587, 0.8274, 0.8165], ["O", 0.7354, 0.947, 0.6569], ["Tb", 0.052, 0.1506, 0.5379], ["B", 0.6092, 0.2098, 0.3443], ["O", 0.0051, 0.0793, 0.1451], ["O", 0.808, 0.6972, 0.9096], ["O", 0.2992, 0.0725, 0.4113], ["Tb", 0.222, 0.5996, 0.0878], ["O", 0.8975, 0.7402, 0.4972], ["Tb", 0.4166, 0.1822, 0.5144], ["B", 0.1667, 0.0916, 0.8973], ["O", 0.1, 0.9946, 0.9276], ["O", 0.7113, 0.2229, 0.282], ["O", 0.287, 0.7959, 0.6276], ["O", 0.7874, 0.2191, 0.8452], ["O", 0.2846, 0.4933, 0.9351], ["B", 0.2113, 0.9917, 0.4066], ["O", 0.3349, 0.3277, 0.3915], ["B", 0.9419, 0.9551, 0.7517], ["B", 0.4717, 0.7427, 0.3968], ["O", 0.8458, 0.8981, 0.3663], ["B", 0.3559, 0.8629, 0.7004], ["O", 0.0573, 0.3345, 0.4658], ["B", 0.6923, 0.5603, 0.2169], ["O", 0.1873, 0.1803, 0.1954], ["O", 0.0499, 0.1222, 0.3407], ["O", 0.8708, 0.9518, 0.8541], ["O", 0.2166, 0.4116, 0.7114], ["Tb", 0.4869, 0.5291, 0.9423], ["O", 0.6138, 0.4016, 0.6951], ["O", 0.9841, 0.4803, 0.817], ["Tb", 0.1048, 0.7815, 0.5565], ["O", 0.6568, 0.9321, 0.0438], ["O", 0.9562, 0.064, 0.6962], ["O", 0.5496, 0.0075, 0.8186], ["O", 0.7888, 0.09, 0.0977], ["Tb", 0.803, 0.4033, 0.792], ["O", 0.3859, 0.2332, 0.0878], ["O", 0.2093, 0.9381, 0.2922], ["B", 0.0844, 0.1232, 0.2229], ["O", 0.182, 0.5515, 0.2775], ["O", 0.7013, 0.8092, 0.4968], ["B", 0.8153, 0.8211, 0.4487], ["O", 0.6461, 0.6607, 0.2101], ["O", 0.0844, 0.4215, 0.0949], ["O", 0.7009, 0.5113, 0.9371], ["Tb", 0.2794, 0.6381, 0.7704], ["O", 0.1829, 0.7891, 0.1485], ["Tb", 0.7719, 0.1436, 0.6575], ["Tb", 0.9859, 0.6911, 0.8322], ["O", 0.8759, 0.3311, 0.6286]]}, "structure_after_r2scan": {"lattice_angstrom": [[11.4, -0.001, -0.133], [-0.001, 10.993, 0.369], [-0.133, 0.369, 11.428]], "sites_fractional": [["B", 0.4291, 0.3373, 0.1255], ["O", 0.4695, 0.6941, 0.4692], ["O", 0.4128, 0.9726, 0.6525], ["Tb", 0.1277, 0.3837, 0.9101], ["O", 0.395, 0.6843, 0.0464], ["Tb", 0.9338, 0.1044, 0.9522], ["O", 0.1264, 0.9666, 0.485], ["O", 0.2361, 0.2269, 0.6129], ["Tb", 0.8696, 0.0863, 0.2876], ["O", 0.862, 0.1618, 0.4697], ["O", 0.4641, 0.8517, 0.2986], ["O", 0.0986, 0.6353, 0.692], ["O", 0.533, 0.3904, 0.0996], ["Tb", 0.846, 0.367, 0.4217], ["O", 0.7945, 0.6039, 0.6474], ["B", 0.5887, 0.4186, 0.4183], ["Tb", 0.7203, 0.3124, 0.0955], ["Tb", 0.4575, 0.134, 0.933], ["Tb", 0.145, 0.3385, 0.2951], ["O", 0.6194, 0.6875, 0.9693], ["Tb", 0.5304, 0.8011, 0.113], ["O", 0.5118, 0.1458, 0.3363], ["O", 0.1544, 0.6941, 0.9289], ["Tb", 0.5889, 0.6019, 0.6136], ["O", 0.41, 0.33, 0.6594], ["B", 0.1641, 0.6137, 0.3749], ["O", 0.9106, 0.5448, 0.4868], ["B", 0.9741, 0.3586, 0.1149], ["O", 0.459, 0.5768, 0.7553], ["Tb", 0.2604, 0.8723, 0.9698], ["O", 0.407, 0.9618, 0.0701], ["O", 0.7452, 0.4727, 0.2312], ["Tb", 0.3679, 0.0683, 0.2224], ["B", 0.5132, 0.0249, 0.7041], ["Tb", 0.6997, 0.8619, 0.8546], ["O", 0.6151, 0.7812, 0.6933], ["B", 0.2849, 0.3204, 0.6699], ["B", 0.7152, 0.6155, 0.9451], ["O", 0.4951, 0.4532, 0.3451], ["O", 0.1019, 0.1964, 0.8821], ["O", 0.6068, 0.1451, 0.0568], ["O", 0.9131, 0.3222, 0.0184], ["B", 0.8562, 0.6281, 0.5485], ["O", 0.0025, 0.8545, 0.7045], ["O", 0.2816, 0.0798, 0.8757], ["Tb", 0.0491, 0.4569, 0.6137], ["B", 0.1813, 0.8195, 0.2592], ["O", 0.6087, 0.2919, 0.4426], ["O", 0.1457, 0.7425, 0.3522], ["O", 0.936, 0.3281, 0.2263], ["B", 0.392, 0.3971, 0.3178], ["B", 0.6879, 0.0545, 0.0626], ["O", 0.6652, 0.496, 0.4598], ["B", 0.6832, 0.8501, 0.6179], ["O", 0.3522, 0.4042, 0.1987], ["O", 0.1591, 0.5812, 0.489], ["B", 0.5055, 0.3581, 0.7399], ["O", 0.5648, 0.1145, 0.6343], ["O", 0.4899, 0.3253, 0.8553], ["O", 0.3521, 0.8273, 0.8105], ["O", 0.745, 0.9424, 0.6616], ["Tb", 0.0508, 0.1465, 0.5365], ["B", 0.6087, 0.2136, 0.3463], ["O", 0.0129, 0.0695, 0.146], ["O", 0.81, 0.6763, 0.9038], ["O", 0.2989, 0.065, 0.4133], ["Tb", 0.2314, 0.5918, 0.0946], ["O", 0.8859, 0.7502, 0.5049], ["Tb", 0.411, 0.1781, 0.5185], ["B", 0.1648, 0.0892, 0.8914], ["O", 0.1027, 0.9869, 0.9263], ["O", 0.7059, 0.2208, 0.2805], ["O", 0.2812, 0.8029, 0.6222], ["O", 0.7918, 0.2074, 0.8366], ["O", 0.2909, 0.4885, 0.9437], ["B", 0.2076, 0.9891, 0.4029], ["O", 0.3278, 0.3305, 0.3942], ["B", 0.9481, 0.9506, 0.7493], ["B", 0.4712, 0.7744, 0.3867], ["O", 0.8281, 0.9096, 0.3643], ["B", 0.3481, 0.8686, 0.6948], ["O", 0.0463, 0.3389, 0.4584], ["B", 0.6922, 0.5733, 0.2381], ["O", 0.1967, 0.1724, 0.1857], ["O", 0.0612, 0.1361, 0.3323], ["O", 0.8847, 0.9303, 0.8536], ["O", 0.2209, 0.4049, 0.7235], ["Tb", 0.4877, 0.5253, 0.9423], ["O", 0.6092, 0.4007, 0.6957], ["O", 0.9841, 0.4753, 0.8132], ["Tb", 0.0978, 0.7747, 0.549], ["O", 0.6665, 0.9367, 0.0347], ["O", 0.9562, 0.0677, 0.6996], ["O", 0.549, 0.001, 0.8173], ["O", 0.7971, 0.0934, 0.0967], ["Tb", 0.8033, 0.4031, 0.7888], ["O", 0.3931, 0.2296, 0.0911], ["O", 0.209, 0.9358, 0.2917], ["B", 0.0939, 0.1176, 0.2165], ["O", 0.1833, 0.544, 0.2853], ["O", 0.6909, 0.8186, 0.5022], ["B", 0.8023, 0.8317, 0.4524], ["O", 0.6441, 0.6757, 0.2356], ["O", 0.0823, 0.4192, 0.1012], ["O", 0.7016, 0.4902, 0.9493], ["Tb", 0.2768, 0.6352, 0.7724], ["O", 0.196, 0.7874, 0.1509], ["Tb", 0.7716, 0.1491, 0.6513], ["Tb", 0.988, 0.6909, 0.8316], ["O", 0.8718, 0.3338, 0.6257]]}, "run_times": ["r²SCAN and HSE06 on the channel's crystal in our DFT code (8 atoms): 46 s on 16 vCPUs (Intel Xeon).", "melt, quench and vibrations of the glass with PET-MAD, 6 runs (110 atoms): 1,417 to 1,731 s each on 4 vCPUs (Intel Xeon).", "r²SCAN relaxation of the glass in our DFT code, 6 runs (110 atoms): 133 to 554 s each on 16 vCPUs (AMD EPYC, Intel Xeon).", "levels of the glass in our DFT code, once with HSE06 and twice with dielectric-dependent PBE0, 6 runs (110 atoms): 217 to 412 s each on 16 vCPUs (AMD EPYC).", "melt and quench of the insulator on the channel with PET-MAD, 10 runs (240 atoms): 623 to 1,440 s each on 16 vCPUs (AMD EPYC, Intel Xeon).", "r²SCAN relaxation of the stack in our DFT code, 10 runs (240 atoms): 239 to 449 s each on 16 vCPUs (AMD EPYC)."]}